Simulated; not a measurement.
{"formula": "InSn5Se6", "space_group": "C2/m", "property": "Mössbauer parameters", "of": {"nucleus": "119Sn"}, "method": {"name": "r²SCAN+rVV10", "program": "dft", "known_error": "In our tests its isomer shifts missed 27 measured ones by 0.12 mm/s on average, and its splittings were typically a quarter off, and too large for tin(II)."}, "notes": ["The parameters are for atoms at rest. Velocities are for the γ ray of 23.87 keV. The splitting has the sign of eQVzz, for the excited level's tabulated quadrupole moment Q of −132 mb (Stone, IAEA, INDC(NDS)-0833, 2021). A site's number counts its element's sites in the structure's order.", "The isomer shift is against CaSnO₃ or SnO₂, from the density at the nucleus by a straight line that is fitted to the measured shifts of 27 sites. How well it ranks similar crystals hasn't been tested.", "Spin–orbit coupling is left out, which can move the gradients at and beside In and Sn. In our tests it moved some heavy elements' by next to nothing, and Bi's in Bi₂Se₃ by over half.", "Where the asymmetry is near 1, the signs and Vzz's axis say little."], "caution": "Some of these results are doubtful; see the notes after them.", "values": {"sites": {"Sn1": {"isomer_shift_mm_per_s": 3.6, "quadrupole_splitting_mm_per_s": 0.2, "Vzz_1e21_V_per_m2": -2.36, "asymmetry": 0.05, "Vzz_axis": "towards a neighbouring Se"}, "Sn2": {"isomer_shift_mm_per_s": 3.65, "quadrupole_splitting_mm_per_s": 0.01}, "Sn3": {"isomer_shift_mm_per_s": 3.61, "quadrupole_splitting_mm_per_s": -0.05, "Vzz_1e21_V_per_m2": 0.59, "asymmetry": 0.85, "Vzz_axis": "towards a neighbouring Se"}}, "mean_isomer_shift_mm_per_s": 3.63}, "structure": {"cell": {"a": 7.295, "b": 12.661, "c": 7.298, "beta": 109.34}, "sites": [["In", "2a", 0, 0, 0], ["Sn", "2d", 0, 0.5, 0.5], ["Sn", "4g", 0, 0.3343, 0], ["Sn", "4h", 0, 0.1691, 0.5], ["Se", "4i", 0.2495, 0, 0.7508], ["Se", "8j", 0.2505, 0.3337, 0.7501]], "relaxed_in": "r²SCAN+rVV10", "starting_structure": "a calculated one from the Alexandria database"}, "ground_state": {"method": "r²SCAN+rVV10", "program": "dft", "energy_above_hull_meV_per_atom": 63, "magnetic_order": "none"}, "notes_on_the_results": {"notes": ["At Sn2, a coarser mesh of k-points changes the quadrupole splitting by 0.01 mm/s.", "So its gradient, in 10²¹ V/m², isn't given as a value: Vzz = −0.084 at 49° to its shortest bond (to Se) and η = 0.87.", "At Sn3, a coarser mesh of k-points changes the quadrupole splitting by 0.01 mm/s.", "By Löwdin's projections, Sn1's valence shell holds 1.86 s and 1.78 p electrons, of which the p orbital along the axis of Vzz holds 0.61 electrons, and the two across it 0.58 each on average; Sn2's valence shell holds 1.87 s and 1.75 p electrons, of which the p orbital along the axis of Vzz holds 0.59 electrons, and the two across it 0.58 each on average; Sn3's valence shell holds 1.86 s and 1.77 p electrons, of which the p orbital along the axis of Vzz holds 0.58 electrons, and the two across it 0.59 each on average. These counts move charge from anions to cations, so they compare only between sites with like neighbours, and to about 0.03 electron. In our tests an imbalance of under 0.2 electron followed the gradient poorly. In a few test crystals an s electron was worth about +3.6 mm/s of shift, and a p electron −0.4."]}, "run_times": {"this_property": ["r²SCAN+rVV10 single point with electric field gradients, 2 runs (12 atoms): 17 s (288 k-points) and 32 s (600 k-points) on 16 vCPUs (AMD EPYC).", "r²SCAN+rVV10 single point (12 atoms, 288 k-points): 36 s on 16 vCPUs (AMD EPYC).", "Together these used 23 vCPU-minutes."]}}